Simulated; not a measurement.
{"formula": "Ca2Pt4Ge3As", "space_group": "P-4m2", "property": "plasma frequency and Fermi velocity", "method": {"name": "r²SCAN", "program": "The DFT code and BoltzTraP2 26.3.1", "known_error": "In our tests on 28 metals, its plasma frequencies missed the measured ones by 13% in the median and were mostly too high, most of all in the magnets Fe and FeSn, at 1.7 and 2.6 times the measured."}, "notes": ["BoltzTraP2 interpolated the bands from 276 irreducible k-points. The sums over the Fermi surface are at 300 K, without spin–orbit coupling. The plasma frequency is Drude's, unscreened. All electrons are taken to have one mean free path λ, which isn't calculated. Correlations that make electrons heavier are left out."], "values": {"plasma_frequency_eV": 4.61, "rms_fermi_velocity_1e5_m_per_s": 6.11, "resistivity_times_mean_free_path_1e-16_ohm_m2": 14.9, "lowest_plasma_frequency_eV": 2.54, "highest_plasma_frequency_eV": 5.36, "resistivity_times_mean_free_path_along_best_axis_1e-16_ohm_m2": 10.8, "resistivity_times_mean_free_path_along_worst_axis_1e-16_ohm_m2": 63.8}, "structure": {"cell": {"a": 4.396, "c": 9.845}, "sites": [["Ca", "2g", 0, 0.5, 0.2532], ["Pt", "1a", 0, 0, 0], ["Pt", "1b", 0.5, 0.5, 0], ["Pt", "2g", 0, 0.5, 0.6255], ["Ge", "1c", 0.5, 0.5, 0.5], ["Ge", "2g", 0, 0.5, 0.8749], ["As", "1d", 0, 0, 0.5]], "relaxed_in": "r²SCAN", "starting_structure": "a calculated one from the Alexandria database"}, "ground_state": {"method": "r²SCAN", "program": "dft", "energy_above_hull_meV_per_atom": 51, "magnetic_order": "none"}, "notes_on_the_results": {"notes": ["The plasma frequency is 5.36 eV in the ab plane and 2.54 along c, with a root mean square of 4.61. On their own k-mesh, these sums have 0.42 states per eV and atom at the Fermi level.", "The resistivity times λ is 10.8 × 10⁻¹⁶ Ω m² in the ab plane and 63.8 along c, with a harmonic mean of 14.9."]}, "run_times": {"this_property": ["r²SCAN single point with band energies (10 atoms, 256 k-points, bands at 50 k-points): 30 s on 4 vCPUs (AMD EPYC).", "r²SCAN single point with band energies, 4 runs (10 atoms, 256 k-points): from 17 s (bands at 126 k-points) to 36 s (bands at 320 k-points) on 16 vCPUs (AMD EPYC), summing to 1.8 min.", "BoltzTraP2, band interpolation and Boltzmann transport, 3 runs (10 atoms, 6 bands): from 7 s (50 irreducible k-points) to 9 s (276 irreducible k-points) on 4 vCPUs (AMD EPYC), summing to 23 s.", "Together these used 32 vCPU-minutes."]}}